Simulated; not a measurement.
{"formula": "Ti3MnFe4", "space_group": "P4/mmm", "property": "magnetic ground state among collinear orders", "method": {"name": "r²SCAN", "program": "dft", "known_error": "On metals of V to Ni other than oxides and halides in our tests, it told rightly whether a magnet has a net moment or is an antiferromagnet in 82 of 96, made strong magnets' net moments 14% too large on average, and gave moments to 13 of 22 that have no magnetic order. Its competing phases and elements may have used any of our builds. Put on one zero, their energies agreed within 0.13 meV per atom in nine of ten, but about one magnetic run in fifty ended in another state."}, "notes": ["The moments are spins alone, and a site's is that within a sphere whose radius is about 0.4 of its atom's shortest bond.", "A label such as Ti1 counts that element's sites, in the structure's order.", "Moments that are too large can reverse the polarisation's sign, as they do in iron.", "r²SCAN puts the magnetic metals Cr, Fe and Co too low in energy beside many of their compounds, so one that has been made can seem unstable, most of all where that element is among its competing phases.", "In our tests r²SCAN made most magnetic metals' net moments too large, a few by over half. A weak moment can be several times too large, and even a large one may not be real."], "caution": "Some of these results are doubtful; see the notes after them.", "structure": {"cell": {"a": 3.083, "c": 11.391}, "sites": [["Ti", "1a", 0, 0, 0], ["Ti", "2g", 0, 0, 0.2565], ["Mn", "1b", 0, 0, 0.5], ["Fe", "2h", 0.5, 0.5, 0.1292], ["Fe", "2h", 0.5, 0.5, 0.3857]], "relaxed_in": "r²SCAN", "starting_structure": "a calculated one from the Alexandria database"}, "values": {"magnetic_order": "ferrimagnetic", "kind_of_order_is_decided_in_this_method": false, "net_moment_μB_per_formula_unit": 8.14, "magnetisation_T": 0.88, "site_moments_μB": {"Ti1": -0.91, "Ti2": -0.92, "Mn": 3.34, "Fe1": 1.97, "Fe2": 2.6}, "spin_polarisation_at_fermi_level_percent": -31, "list_of_orders": [{"order": "parallel spins on Mn, Fe1 and Fe2 with Ti1 and Ti2 opposed", "energy_meV_per_magnetic_atom": 0}, {"order": "spins opposed in none of the Fe2–Mn pairs at 2.54 Å, none of the Fe1–Fe2 pairs at 2.92 Å and all of the Fe1–Fe1 pairs at 2.94 Å", "energy_meV_per_magnetic_atom": 25}, {"order": "spins opposed in half of the Fe2–Mn pairs at 2.54 Å, none of the Fe1–Fe2 pairs at 2.92 Å and none of the Fe1–Fe1 pairs at 2.94 Å", "energy_meV_per_magnetic_atom": 38}, {"order": "Fe opposed to Mn (spins opposed in all of the Fe2–Mn pairs at 2.54 Å, none of the Fe1–Fe2 pairs at 2.92 Å and none of the Fe1–Fe1 pairs at 2.94 Å)", "energy_meV_per_magnetic_atom": 88}]}, "ground_state": {"method": "r²SCAN", "program": "dft", "energy_above_hull_meV_per_atom": 108}, "notes_on_the_results": {"notes": ["By their coarse meshes of k-points, the list's energies can be several meV off.", "The polarisation is averaged over about 0.1 eV, and is negative since it favours the minority spin.", "The magnetic order is undecided, since the lowest states are too close to rank with confidence. One of them has opposed spins and no net moment, and the values are for another.", "This is the lowest state found from 43 collinear starts. The list's distances and energies, per Mn or Fe atom, are from rougher runs with fewer k-points, on one structure close to the final one. With the two compared states relaxed and with the full k-points, the best other state whose large spins aren't parallel (spins opposed in half of the Fe2–Mn pairs at 2.54 Å, none of Fe1–Fe2 at 2.92 Å and none of Fe1–Fe1 at 2.94 Å) lies 3.7 meV per Mn or Fe atom higher. The list leaves out further states, from +48 up.", "The best other state has relaxed into a structure that differs from the ground state's by a strain of up to 3.6% and shifts of up to 0.09 Å. A start with parallel spins that is relaxed from there reaches no clearly lower form."]}}